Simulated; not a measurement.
{"formula": "Ni2PdCu9", "space_group": "P4/mmm", "property": "Bader charges", "method": {"name": "r²SCAN, with Bader's analysis of the density", "program": "our DFT code", "known_error": "In our tests on over 100 crystals, our DFT code's and VASP's mean charges of an element differed by 0.01 e in the median, and by about 0.3 e at most, in perchlorates, where our DFT code's match a calculation with all the electrons."}, "notes": ["Sites are numbered by element in the order of the structure's list, and are given only where an element's atoms differ by 0.05 e or more.", "A Bader charge is not an oxidation state: in a salt it's usually smaller, and in an alloy it also counts how the atoms share the space.", "Our own script averages the atoms' charges, and gives any maximum of the density on a bond between two like atoms of a non-metal or metalloid to those atoms.", "Electrons between the atoms, as in an electride, count as an atom's unless the density has a maximum there."], "values": {"mean_charges_e": {"Ni": -0.07, "Pd": -0.4, "Cu": 0.06}, "charges_of_unlike_sites_e": {"Cu1": 0.15, "Cu2": 0.02, "Cu3": 0.02, "Cu4": 0.08}, "mean_basin_volumes_Å3": {"Ni": 11.5, "Pd": 15.4, "Cu": 11.1}}, "structure": {"cell": {"a": 3.598, "c": 10.708}, "sites": [["Ni", "2g", 0, 0, 0.3382], ["Pd", "1a", 0, 0, 0], ["Cu", "1c", 0.5, 0.5, 0], ["Cu", "2e", 0, 0.5, 0.5], ["Cu", "2h", 0.5, 0.5, 0.3383], ["Cu", "4i", 0, 0.5, 0.1764]], "relaxed_in": "r²SCAN", "starting_structure": "a calculated one from the Alexandria database"}, "ground_state": {"method": "r²SCAN", "program": "our DFT code", "energy_above_hull_meV_per_atom": 26, "magnetic_order": "none"}, "run_times": {"this_property": ["Our DFT code, r²SCAN single point with Bader charges (12 atoms, 600 k-points): 49 s on 4 vCPUs (AMD EPYC)."]}}